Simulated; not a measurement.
{"formula": "MgZnMnO4", "space_group": "Imma", "property": "band gap", "method": {"name": "HSE06, without phonons or spin–orbit coupling", "program": "dft", "known_error": "In our tests on 44 magnetic insulators of 3d metals, HSE06 missed the measured gap, mostly an edge of absorption, by 0.7 eV on average, and was usually too wide."}, "notes": ["Whether the gap is direct is judged in the zone of the magnetic cell, which is twice as large as the crystal's primitive cell and folds its bands.", "Excitations within a partly filled d shell can absorb light far below this gap.", "The remaining notes are on the crystal's structure and ground state.", "r²SCAN+U can choose the wrong magnetic order, or give one to a crystal that really has none."], "structure": {"cell": {"a": 5.843, "b": 5.84, "c": 8.369}, "sites": [["Mg", "4a", 0, 0, 0], ["Zn", "4e", 0, 0.25, 0.6084], ["Mn", "4c", 0.25, 0.25, 0.25], ["O", "8h", 0, 0.0298, 0.2486], ["O", "8i", 0.2342, 0.25, 0.0254]], "relaxed_in": "r²SCAN+U (U = 1.7 eV on Mn)", "starting_structure": "a guess, made by putting other elements into another crystal's structure, and relaxing or resizing it with learned potentials"}, "values": {"band_gap_eV": 2.97, "gap_type": "indirect", "least_direct_gap_eV": 3.32, "sizes_of_the_largest_moments_within_atomic_spheres_μB": {"Mn": 2.65}}, "ground_state": {"method": "r²SCAN+U", "program": "dft", "energy_above_hull_meV_per_atom": 0, "band_gap_eV": 1.69, "magnetic_order": "antiferromagnetic"}, "run_times": {"this_property": ["HSE06 single point with band energies (28 atoms, 24 k-points, bands at 7 k-points, spin-polarised): 53 s on 16 vCPUs (AMD EPYC)."]}}